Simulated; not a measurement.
{"formula": "Ca4AuAl", "space_group": "P2_1/m", "property": "electric field gradients and quadrupole couplings", "method": {"name": "r²SCAN", "program": "our DFT code", "known_error": "These runs use's own PAW data, which differ from the ground state's."}, "notes": ["The gradients are for atoms at rest. Vzz is the tensor's principal value of largest size. A coupling is the size of eQVzz/h, for the isotope's tabulated quadrupole moment Q (Stone, IAEA, INDC(NDS)-0833, 2021). A site's number counts its element's sites in the structure's order.", "Spin–orbit coupling is left out, which can move the gradients at and beside Au. In our tests it moved some heavy elements' by next to nothing, and Bi's in Bi₂Se₃ by over half."], "caution": "Some of these results are doubtful; see the notes after them.", "structure": {"cell": {"a": 5.693, "b": 7.37, "c": 8.748, "beta": 100.66}, "sites": [["Ca", "2e", 0.1495, 0.25, 0.0677], ["Ca", "2e", 0.7812, 0.25, 0.6259], ["Ca", "4f", 0.3213, 0.5135, 0.7396], ["Au", "2e", 0.6305, 0.25, 0.9568], ["Al", "2e", 0.2287, 0.25, 0.4279]], "relaxed_in": "r²SCAN", "starting_structure": "a calculated one from the Alexandria database"}, "values": {"sites": {"Ca1": {"Vzz_1e21_V_per_m2": 2.03, "asymmetry": 0.37, "isotope": "43Ca", "quadrupole_coupling_size_MHz": 2.0, "highest_NQR_line_MHz": 0.423}, "Ca2": {"Vzz_1e21_V_per_m2": -1.02, "asymmetry": 0.33, "isotope": "43Ca", "quadrupole_coupling_size_MHz": 1.01, "highest_NQR_line_MHz": 0.214}, "Ca3": {"Vzz_1e21_V_per_m2": 1.81, "asymmetry": 0.83, "isotope": "43Ca", "quadrupole_coupling_size_MHz": 1.78, "highest_NQR_line_MHz": 0.354}, "Au": {"Vzz_1e21_V_per_m2": 10.6, "asymmetry": 0.06, "Vzz_axis": "at 29° to its shortest bond (to Ca)", "isotope": "197Au", "quadrupole_coupling_size_MHz": 141, "highest_NQR_line_MHz": 70.4}, "Al": {"Vzz_1e21_V_per_m2": 1.0, "asymmetry": 0.96, "isotope": "27Al", "quadrupole_coupling_size_MHz": 3.54, "highest_NQR_line_MHz": 0.942}}}, "ground_state": {"method": "r²SCAN", "program": "our DFT code", "energy_above_hull_meV_per_atom": 75, "magnetic_order": "none"}, "repeats": [{"of": "a calculation of field gradients", "report": ["Electric field gradients at Au, by VASP in r²SCAN, for the crystal at rest. Vzz is the tensor's principal value of largest size, in 10²¹ V/m², and η its asymmetry. C_Q is the size of eQVzz/h, for ¹⁹⁷Au, which has spin 3/2 and Q = +547 mb. Every atom is held where it was in our DFT code's calculation of the field gradients.", "Au: Vzz = +9.47 at 27° to its shortest bond (to Ca) and η = 0.16, so ¹⁹⁷Au has C_Q = 125 MHz and its NQR line at 62.9 MHz.", "Vzz at other sites: Ca1 +1.99, Ca2 −0.99, Ca3 +1.75 (with η = 0.85, so of unsure sign), Al +0.99 (with η = 0.81, so of unsure sign).", "Spin–orbit coupling is left out, which can move the gradients at and beside Au.", "The number of sites follows from the structure, which the repeat holds, so it isn't checked.", "In our repeats of about 150 crystals, VASP's gradients of over 10²¹ V/m² at Os to Hg differed in size from those of our DFT code by a median 19%, and were the larger four times in five."]}], "notes_on_the_results": {"notes": ["By Löwdin's projections in our DFT code, Au's d orbitals hold 9.69 electrons, and dxy + dx²−y² − (dxz + dyz)/2 − dz² is +0.02, with z along the axis of Vzz. These counts move charge from anions to cations, so they compare only between sites with like neighbours, and to about 0.03 electron. A positive imbalance makes Vzz more positive, but uneven p orbitals, which aren't counted, often outweigh it.", "The gradient at Au is less sure than the known error says. Those of linear gold(I) were 11 to 38% too small, and those of square-planar gold(III) up to 1.9 mm/s off, most of all where the measured one is near zero.", "At Ca1, Ca2, Ca3 and Al, a coarser mesh of k-points may change the gradient by up to a quarter, or by 0.04 × 10²¹ V/m² where it is small.", "Where the asymmetry is near 1, Vzz's sign and axis say little."]}, "run_times": {"this_property": ["Our DFT code, r²SCAN single point with electric field gradients (12 atoms, 528 k-points): 3.1 min on 4 vCPUs (Intel Xeon).", "Our DFT code, r²SCAN single point with electric field gradients on a coarser k-mesh as a check (12 atoms, 270 k-points): 90 s on 4 vCPUs (Intel Xeon).", "Our DFT code, r²SCAN single point (12 atoms, 270 k-points): 17 s on 16 vCPUs (AMD EPYC).", "Together these used 23 vCPU-minutes."]}}